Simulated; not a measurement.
{"material": "ZrPt₃ on Ge(001)", "family": "metallic compounds on silicon and germanium", "design": {"semiconductor": "Ge", "face": "(001)", "contact": "ZrPt3"}, "name": "ZrPt₃ on Ge(001)", "semiconductor": "Ge", "semiconductor_face": "(001)", "contact": "ZrPt3", "contact_structure": "relaxed from COD 1522858", "contact_space_group": "Pm-3m", "spin": "none, so any magnetic order is left out", "terminating_element": null, "segregated_element": null, "method": "Periodic cells of alternating semiconductor and contact, each with two interfaces and its own orientation of the contact, which takes the strain. The learned potential PET-MAD chose each cell's endings and arrangement. Our DFT code then relaxed all but the semiconductor's middle in r²SCAN (PAW, 480 eV). A barrier joins r²SCAN's Fermi level to the bulk's HSE06 band edges through the electrostatic potential in that middle, with spin–orbit coupling in the valence edge. It and the interface energy are means of the cell's two interfaces. The interface energy is against the bulk semiconductor and the strained contact, whose strain energy is the learned potential's, at the chemical potentials given, which are in the middle of any range that is left free, and against the pure element for any added atoms. That with no reservoir has each cell at the potentials that favour it least, of those that the two crystals allow. A relaxation has settled once its forces are under 0.12 eV/Å and the next step promises under 0.03 eV, or once they are under 0.35 eV/Å and two steps have gained under 0.03 eV.", "check_against_measurements": {"summary": "This method failed its comparison with measurements on such contacts. Against published barriers of 12 compound contacts on Si and Ge, half of them sputtered nitrides and most with one reading, it was 0.30 eV off (root mean square). The difference between two contacts was 0.36 eV off, which is worse than the 0.26 eV of predicting none, and had the right sign in only 7 of 18 pairs that differ by 0.2 eV or more. Three of the nitrides, including the worst miss, had an amorphous layer at the interface, which the calculation lacks, but it fails without them too. SiGe and interface energies are unchecked. So these values are this method's, and aren't known to be a real contact's.", "properties": {}}, "known_limit": "In the comparison with measurements, six of the seven contacts on Ge whose electron barriers were calculated under 0.35 eV measure 0.49 to 0.60 eV. So a low calculated electron barrier on Ge, or a high one for holes, is probably not a real contact's.", "notes": ["every interface is clean and at 0 K; the search lets the outer 3 to 4 Å of each crystal mix, which for a reactive metal can take up most or all of the contact, as that may be only 11 Å thick", "the search is short and can miss the lowest arrangement, and the barriers have no image lowering or band bending", "the k-mesh is shifted to leave out the zone's centre, so states at a band's very edge aren't sampled; a negative barrier means that the Fermi level lies in the band, and its size is rough", "VASP supplied the band edges' small steps from the k-mesh to the true extrema, and the spin–orbit shift"], "caution": "Some of these results are doubtful; see the notes after them.", "electron_barrier_eV": 0.53, "hole_barrier_eV": 0.13, "hse06_band_gap_eV": 0.65, "interface_energy_J_per_m2": 0.63, "interface_energy_with_no_reservoir_J_per_m2": 1.11, "values_are": "means over the cells", "cells_without_a_result": 0, "barrier_standard_error_eV": 0.11, "barrier_standard_error_is": "from these cells' scatter", "chemical_potentials_against_the_elements_eV": {"Ge": 0.0, "Zr": -2.22, "Pt": -0.74}, "cells": [{"contact_face": "(100)", "contact_strains_percent": [-0.2, -0.2], "area_angstrom2": 64.4, "formula": "Ge60Pt44Zr12", "electron_barrier_eV": 0.41, "hole_barrier_eV": 0.24, "interface_energy_J_per_m2": 0.35, "k_mesh": [4, 4, 1], "largest_force_eV_per_angstrom": 0.072, "relaxation_settled": true, "thickest_mixed_layer_angstrom": 0.0, "contact_atoms": 56, "contact_atoms_over_3.6_angstrom_from_the_semiconductors": 40, "structure_from_the_learned_potential": {"lattice_angstrom": [[8.027, 0.0, 0.0], [0.0, 8.027, 0.0], [1.982, 2.004, 35.405]], "species": ["Zr", "Zr", "Zr", "Zr", "Pt", "Pt", "Pt", "Pt", "Pt", "Pt", "Pt", "Pt", "Pt", "Pt", "Pt", "Pt", "Ge", "Ge", "Ge", "Ge", "Ge", "Ge", "Ge", "Ge", "Ge", "Ge", "Ge", "Ge", "Ge", "Ge", "Ge", "Ge", "Ge", "Ge", "Ge", "Ge", "Ge", "Ge", "Ge", "Ge", "Ge", "Ge", "Ge", "Ge", "Ge", "Ge", "Ge", "Ge", "Ge", "Ge", "Ge", "Ge", "Ge", "Ge", "Ge", "Ge", "Ge", "Ge", "Ge", "Ge", "Ge", "Ge", "Ge", "Ge", "Ge", "Ge", "Ge", "Ge", "Ge", "Ge", "Ge", "Ge", "Ge", "Ge", "Ge", "Ge", "Pt", "Pt", "Pt", "Pt", "Pt", "Pt", "Pt", "Pt", "Pt", "Pt", "Pt", "Pt", "Zr", "Zr", "Zr", "Zr", "Pt", "Pt", "Pt", "Pt", "Pt", "Pt", "Pt", "Pt", "Pt", "Pt", "Pt", "Pt", "Zr", "Zr", "Zr", "Zr", "Pt", "Pt", "Pt", "Pt", "Pt", "Pt", "Pt", "Pt"], "cartesian_positions_angstrom": [[8.036, 4.016, -13.624], [4.022, 8.029, -13.624], [4.022, 4.016, -13.624], [8.035, 8.029, -13.624], [2.017, 6.022, -13.712], [6.03, 2.009, -13.712], [2.017, 2.009, -13.712], [6.03, 6.022, -13.712], [6.029, 4.016, -11.703], [2.016, 4.016, -11.702], [2.016, 8.029, -11.702], [6.029, 8.029, -11.702], [8.035, 6.021, -11.58], [4.022, 2.008, -11.58], [4.022, 6.021, -11.58], [8.035, 2.008, -11.58], [6.03, 6.024, -10.054], [2.017, 6.024, -10.054], [6.03, 2.011, -10.054], [2.017, 2.01, -10.054], [6.027, 8.031, -8.546], [2.014, 8.031, -8.545], [2.014, 4.018, -8.545], [6.027, 4.018, -8.545], [4.02, 8.031, -7.121], [8.033, 8.031, -7.121], [4.02, 4.017, -7.12], [8.033, 4.017, -7.12], [4.014, 6.024, -5.688], [4.014, 2.01, -5.688], [0.001, 6.024, -5.688], [0.001, 2.01, -5.688], [6.02, 2.007, -4.257], [6.02, 6.02, -4.257], [2.007, 2.007, -4.257], [2.007, 6.02, -4.257], [6.02, 4.013, -2.838], [6.02, 8.027, -2.838], [2.007, 4.013, -2.838], [2.007, 8.027, -2.838], [0.0, 0.0, -1.419], [0.0, 4.013, -1.419], [4.013, 0.0, -1.419], [4.013, 4.013, -1.419], [0.0, 2.007, 0.0], [0.0, 6.02, 0.0], [4.013, 2.007, 0.0], [4.013, 6.02, 0.0], [2.007, 6.02, 1.419], [2.007, 2.007, 1.419], [6.02, 6.02, 1.419], [6.02, 2.007, 1.419], [2.007, 8.027, 2.838], [2.007, 4.013, 2.838], [6.02, 8.027, 2.838], [6.02, 4.013, 2.838], [4.013, 4.013, 4.257], [4.013, 0.0, 4.257], [8.027, 4.013, 4.257], [8.027, 0.0, 4.257], [4.009, 6.019, 5.687], [4.009, 2.006, 5.687], [8.023, 6.019, 5.687], [8.023, 2.006, 5.687], [6.014, 6.013, 7.118], [6.014, 2.0, 7.118], [2.001, 6.013, 7.119], [2.001, 2.0, 7.119], [6.011, 4.005, 8.542], [6.011, 8.019, 8.543], [1.997, 8.019, 8.543], [1.998, 4.005, 8.543], [8.014, 0.0, 10.05], [4.0, 0.0, 10.05], [8.013, 4.013, 10.05], [4.001, 4.013, 10.05], [8.011, 6.02, 11.576], [8.011, 2.006, 11.576], [3.998, 6.02, 11.576], [3.998, 2.006, 11.576], [1.992, 4.012, 11.697], [1.992, -0.001, 11.697], [6.005, -0.001, 11.698], [6.005, 4.012, 11.698], [8.012, 4.013, 13.705], [8.012, -0.0, 13.705], [3.998, 4.013, 13.705], [3.998, -0.0, 13.705], [1.992, 6.018, 13.621], [6.006, 2.005, 13.622], [1.992, 2.005, 13.622], [6.006, 6.018, 13.622], [4.0, 6.02, 15.687], [4.0, 2.007, 15.687], [8.013, 6.02, 15.687], [8.013, 2.007, 15.687], [1.994, -0.002, 15.685], [1.994, 4.012, 15.686], [6.007, -0.002, 15.685], [6.007, 4.012, 15.685], [3.999, -0.001, 17.7], [3.999, 4.012, 17.7], [8.012, -0.001, 17.7], [8.012, 4.012, 17.7], [1.992, 6.019, 17.701], [1.992, 2.006, 17.7], [6.005, 6.019, 17.7], [6.005, 2.006, 17.701], [3.999, 6.021, 19.714], [3.999, 2.007, 19.714], [8.012, 6.021, 19.714], [8.012, 2.007, 19.714], [1.994, -0.001, 19.713], [1.994, 4.012, 19.713], [6.007, -0.001, 19.712], [6.007, 4.012, 19.713]]}, "structure_relaxed_in_r2scan": {"lattice_angstrom": [[8.027, 0.0, 0.0], [0.0, 8.027, 0.0], [1.987, 2.006, 35.377]], "species": ["Zr", "Zr", "Zr", "Zr", "Pt", "Pt", "Pt", "Pt", "Pt", "Pt", "Pt", "Pt", "Pt", "Pt", "Pt", "Pt", "Ge", "Ge", "Ge", "Ge", "Ge", "Ge", "Ge", "Ge", "Ge", "Ge", "Ge", "Ge", "Ge", "Ge", "Ge", "Ge", "Ge", "Ge", "Ge", "Ge", "Ge", "Ge", "Ge", "Ge", "Ge", "Ge", "Ge", "Ge", "Ge", "Ge", "Ge", "Ge", "Ge", "Ge", "Ge", "Ge", "Ge", "Ge", "Ge", "Ge", "Ge", "Ge", "Ge", "Ge", "Ge", "Ge", "Ge", "Ge", "Ge", "Ge", "Ge", "Ge", "Ge", "Ge", "Ge", "Ge", "Ge", "Ge", "Ge", "Ge", "Pt", "Pt", "Pt", "Pt", "Pt", "Pt", "Pt", "Pt", "Pt", "Pt", "Pt", "Pt", "Zr", "Zr", "Zr", "Zr", "Pt", "Pt", "Pt", "Pt", "Pt", "Pt", "Pt", "Pt", "Pt", "Pt", "Pt", "Pt", "Zr", "Zr", "Zr", "Zr", "Pt", "Pt", "Pt", "Pt", "Pt", "Pt", "Pt", "Pt"], "cartesian_positions_angstrom": [[8.033, 4.014, -13.585], [4.02, 8.027, -13.585], [4.02, 4.014, -13.585], [8.033, 8.027, -13.585], [2.013, 6.021, -13.688], [6.026, 2.007, -13.688], [2.013, 2.007, -13.688], [6.026, 6.021, -13.688], [6.026, 4.014, -11.72], [2.013, 4.014, -11.72], [2.013, 8.027, -11.72], [6.026, 8.027, -11.72], [8.033, 6.021, -11.575], [4.02, 2.008, -11.575], [4.02, 6.021, -11.575], [8.033, 2.008, -11.575], [6.027, 6.02, -10.036], [2.013, 6.02, -10.036], [6.027, 2.007, -10.036], [2.013, 2.007, -10.036], [6.024, 8.027, -8.549], [2.01, 8.027, -8.549], [2.01, 4.014, -8.548], [6.024, 4.014, -8.548], [4.017, 8.027, -7.122], [8.03, 8.027, -7.122], [4.017, 4.014, -7.122], [8.03, 4.014, -7.122], [4.014, 6.02, -5.694], [4.014, 2.007, -5.694], [0.001, 6.02, -5.694], [0.001, 2.007, -5.694], [6.02, 2.007, -4.257], [6.02, 6.02, -4.257], [2.007, 2.007, -4.257], [2.007, 6.02, -4.257], [6.02, 4.013, -2.838], [6.02, 8.027, -2.838], [2.007, 4.013, -2.838], [2.007, 8.027, -2.838], [0.0, 0.0, -1.419], [0.0, 4.013, -1.419], [4.013, 0.0, -1.419], [4.013, 4.013, -1.419], [0.0, 2.007, 0.0], [0.0, 6.02, 0.0], [4.013, 2.007, 0.0], [4.013, 6.02, 0.0], [2.007, 6.02, 1.419], [2.007, 2.007, 1.419], [6.02, 6.02, 1.419], [6.02, 2.007, 1.419], [2.007, 8.027, 2.838], [2.007, 4.013, 2.838], [6.02, 8.027, 2.838], [6.02, 4.013, 2.838], [4.013, 4.013, 4.257], [4.013, 0.0, 4.257], [8.027, 4.013, 4.257], [8.027, 0.0, 4.257], [4.01, 6.02, 5.694], [4.01, 2.006, 5.694], [8.023, 6.02, 5.694], [8.023, 2.006, 5.694], [6.016, 6.019, 7.124], [6.016, 2.006, 7.124], [2.002, 6.019, 7.124], [2.002, 2.006, 7.124], [6.012, 4.013, 8.55], [6.012, 8.026, 8.55], [1.998, 8.026, 8.55], [1.998, 4.013, 8.55], [8.017, -0.001, 10.039], [4.004, -0.001, 10.039], [8.017, 4.013, 10.039], [4.004, 4.013, 10.039], [8.015, 6.02, 11.579], [8.015, 2.006, 11.579], [4.002, 6.02, 11.579], [4.002, 2.006, 11.579], [1.995, 4.013, 11.725], [1.995, -0.0, 11.725], [6.008, -0.0, 11.725], [6.008, 4.013, 11.725], [8.014, 4.013, 13.694], [8.014, 0.0, 13.694], [4.001, 4.013, 13.694], [4.001, 0.0, 13.694], [1.994, 6.02, 13.59], [6.007, 2.007, 13.59], [1.994, 2.007, 13.59], [6.007, 6.02, 13.59], [4.0, 6.02, 15.681], [4.0, 2.007, 15.681], [8.013, 6.02, 15.681], [8.013, 2.007, 15.681], [1.993, 0.0, 15.686], [1.993, 4.014, 15.686], [6.006, 0.0, 15.686], [6.006, 4.014, 15.686], [4.0, 0.0, 17.692], [4.0, 4.013, 17.692], [8.013, 0.0, 17.692], [8.013, 4.013, 17.692], [1.993, 6.02, 17.692], [1.993, 2.007, 17.692], [6.006, 6.02, 17.692], [6.006, 2.007, 17.692], [4.0, 6.02, 19.698], [4.0, 2.007, 19.698], [8.013, 6.02, 19.698], [8.013, 2.007, 19.698], [1.993, 0.0, 19.703], [1.993, 4.014, 19.703], [6.006, 0.0, 19.703], [6.006, 4.014, 19.703]]}}, {"contact_face": "(100)", "contact_strains_percent": [-0.2, -0.2], "area_angstrom2": 80.5, "formula": "Ge86Pt48Zr15", "electron_barrier_eV": 0.64, "hole_barrier_eV": 0.01, "interface_energy_J_per_m2": 0.91, "k_mesh": [4, 4, 1], "largest_force_eV_per_angstrom": 0.034, "relaxation_settled": true, "thickest_mixed_layer_angstrom": 1.5, "contact_atoms": 63, "contact_atoms_over_3.6_angstrom_from_the_semiconductors": 30, "structure_from_the_learned_potential": {"lattice_angstrom": [[4.013, 8.027, 0.0], [-8.027, 4.013, 0.0], [1.478, -4.865, 37.011]], "species": ["Zr", "Zr", "Pt", "Pt", "Pt", "Zr", "Zr", "Pt", "Zr", "Pt", "Ge", "Pt", "Ge", "Ge", "Ge", "Pt", "Ge", "Pt", "Pt", "Pt", "Pt", "Pt", "Ge", "Ge", "Ge", "Ge", "Ge", "Ge", "Ge", "Ge", "Ge", "Ge", "Ge", "Ge", "Ge", "Ge", "Ge", "Ge", "Ge", "Ge", "Ge", "Ge", "Ge", "Ge", "Ge", "Ge", "Ge", "Ge", "Ge", "Ge", "Ge", "Ge", "Ge", "Ge", "Ge", "Ge", "Ge", "Ge", "Ge", "Ge", "Ge", "Ge", "Ge", "Ge", "Ge", "Ge", "Ge", "Ge", "Ge", "Ge", "Ge", "Ge", "Ge", "Ge", "Ge", "Ge", "Ge", "Ge", "Ge", "Ge", "Ge", "Ge", "Ge", "Ge", "Ge", "Ge", "Ge", "Ge", "Ge", "Ge", "Ge", "Ge", "Ge", "Ge", "Ge", "Ge", "Ge", "Pt", "Ge", "Pt", "Pt", "Ge", "Ge", "Ge", "Pt", "Pt", "Ge", "Pt", "Ge", "Pt", "Pt", "Pt", "Pt", "Pt", "Zr", "Zr", "Zr", "Zr", "Zr", "Pt", "Pt", "Pt", "Pt", "Pt", "Pt", "Pt", "Pt", "Pt", "Pt", "Pt", "Pt", "Pt", "Pt", "Pt", "Zr", "Zr", "Zr", "Zr", "Zr", "Pt", "Pt", "Pt", "Pt", "Pt", "Pt", "Pt", "Pt", "Pt", "Pt"], "cartesian_positions_angstrom": [[0.998, 8.534, -14.446], [-2.242, 6.103, -14.402], [-0.082, 0.077, -14.517], [-1.746, 8.949, -14.61], [-2.618, 3.281, -14.57], [-4.44, 9.385, -14.303], [0.098, 2.857, -14.125], [-5.055, 6.558, -14.394], [-5.342, 3.735, -14.185], [0.696, 5.767, -14.244], [-5.904, 7.922, -12.402], [-1.404, 1.075, -12.328], [-1.959, 8.185, -12.326], [-2.8, 3.761, -12.222], [-3.537, 11.543, -12.145], [-1.091, 5.645, -11.988], [0.895, 7.112, -11.885], [-3.908, 6.414, -11.691], [0.008, 9.472, -11.479], [-5.202, 3.992, -11.476], [-4.038, 9.257, -11.37], [0.065, 3.16, -11.32], [-6.021, 6.076, -10.213], [-1.929, 2.005, -10.014], [-2.01, 9.942, -10.021], [2.15, 6.106, -9.97], [-2.286, 6.04, -9.868], [-6.004, 4.035, -8.618], [1.962, 4.025, -8.616], [-2.067, 3.998, -8.542], [2.09, 8.069, -8.509], [-1.971, 8.024, -8.474], [-0.026, 4.018, -7.144], [-7.97, 4.029, -7.109], [-4.049, 4.002, -7.112], [-4.041, 8.039, -7.134], [0.058, 8.018, -7.1], [-0.004, 10.028, -5.678], [-4.021, 6.027, -5.695], [-4.008, 10.036, -5.687], [0.007, 2.025, -5.688], [0.005, 6.008, -5.685], [2.007, 6.02, -4.257], [-2.007, 2.007, -4.257], [-2.007, 6.02, -4.257], [-2.007, 10.033, -4.257], [-6.02, 6.02, -4.257], [2.007, 8.027, -2.838], [-2.007, 4.013, -2.838], [-2.007, 8.027, -2.838], [-6.02, 4.013, -2.838], [-6.02, 8.027, -2.838], [-4.013, 8.027, -1.419], [0.0, 0.0, -1.419], [0.0, 4.013, -1.419], [0.0, 8.027, -1.419], [-4.013, 4.013, -1.419], [-4.013, 10.033, 0.0], [0.0, 2.007, 0.0], [0.0, 6.02, 0.0], [0.0, 10.033, 0.0], [-4.013, 6.02, 0.0], [-2.007, 6.02, 1.419], [-2.007, 10.033, 1.419], [-6.02, 6.02, 1.419], [2.007, 6.02, 1.419], [-2.007, 2.007, 1.419], [-2.007, 8.027, 2.838], [-6.02, 4.013, 2.838], [-6.02, 8.027, 2.838], [2.007, 8.027, 2.838], [-2.007, 4.013, 2.838], [0.0, 4.013, 4.257], [0.0, 8.027, 4.257], [-4.013, 4.013, 4.257], [-4.013, 8.027, 4.257], [0.0, 0.0, 4.257], [-0.023, 6.012, 5.688], [0.04, 10.036, 5.701], [-4.021, 6.014, 5.685], [-4.071, 10.046, 5.648], [0.021, 1.998, 5.71], [-2.056, 10.037, 7.008], [1.977, 6.06, 7.117], [-2.033, 5.928, 7.123], [-5.994, 6.004, 7.164], [-1.954, 1.98, 7.188], [-2.009, 8.014, 8.375], [1.957, 4.063, 8.511], [-5.993, 3.926, 8.544], [-2.026, 3.972, 8.67], [1.962, 7.992, 8.682], [-3.987, 8.084, 9.77], [-0.184, 8.565, 9.918], [0.064, 0.173, 9.996], [-4.08, 3.173, 9.987], [0.035, 4.276, 10.04], [0.425, 6.492, 11.272], [-2.973, 9.77, 11.351], [-0.014, 2.179, 11.38], [-4.088, 7.496, 12.155], [-5.751, 5.67, 12.181], [-1.957, 6.248, 12.239], [-2.356, 2.744, 12.223], [-1.085, 8.594, 12.452], [-4.721, 3.424, 12.433], [2.015, 5.119, 12.47], [-3.698, 11.753, 12.57], [1.842, 8.014, 12.701], [-0.476, 4.302, 13.072], [-3.374, 1.614, 14.468], [2.824, 6.482, 14.592], [-5.934, 4.87, 14.591], [-2.715, 7.265, 14.602], [-2.341, 10.072, 14.465], [-0.54, 1.838, 14.404], [0.019, 6.609, 14.547], [-3.016, 4.488, 14.505], [-5.559, 7.657, 14.661], [-4.696, 3.235, 16.49], [0.91, 2.444, 16.587], [-1.503, 5.667, 16.583], [-3.927, 8.895, 16.546], [1.703, 8.107, 16.555], [-1.919, 2.881, 16.53], [-4.297, 6.045, 16.557], [1.303, 5.274, 16.585], [-1.094, 8.486, 16.507], [-7.532, 3.669, 16.551], [-3.528, 1.677, 18.58], [-5.9, 4.85, 18.59], [-0.31, 4.046, 18.546], [-2.719, 7.292, 18.578], [2.93, 6.492, 18.59], [-3.131, 4.455, 18.61], [-5.496, 7.679, 18.6], [0.103, 6.925, 18.555], [-2.284, 10.107, 18.56], [-0.715, 1.222, 18.578], [-4.725, 3.289, 20.689], [0.912, 2.397, 20.582], [-1.5, 5.694, 20.549], [-3.89, 8.879, 20.593], [1.673, 8.105, 20.619], [-1.931, 2.856, 20.582], [-4.322, 6.05, 20.651], [1.298, 5.276, 20.512], [-1.093, 8.519, 20.616], [-7.47, 3.672, 20.673]]}, "structure_relaxed_in_r2scan": {"lattice_angstrom": [[4.013, 8.027, 0.0], [-8.027, 4.013, 0.0], [1.544, -4.863, 36.952]], "species": ["Zr", "Zr", "Pt", "Pt", "Pt", "Zr", "Zr", "Pt", "Zr", "Pt", "Ge", "Pt", "Ge", "Ge", "Ge", "Pt", "Ge", "Pt", "Pt", "Pt", "Pt", "Pt", "Ge", "Ge", "Ge", "Ge", "Ge", "Ge", "Ge", "Ge", "Ge", "Ge", "Ge", "Ge", "Ge", "Ge", "Ge", "Ge", "Ge", "Ge", "Ge", "Ge", "Ge", "Ge", "Ge", "Ge", "Ge", "Ge", "Ge", "Ge", "Ge", "Ge", "Ge", "Ge", "Ge", "Ge", "Ge", "Ge", "Ge", "Ge", "Ge", "Ge", "Ge", "Ge", "Ge", "Ge", "Ge", "Ge", "Ge", "Ge", "Ge", "Ge", "Ge", "Ge", "Ge", "Ge", "Ge", "Ge", "Ge", "Ge", "Ge", "Ge", "Ge", "Ge", "Ge", "Ge", "Ge", "Ge", "Ge", "Ge", "Ge", "Ge", "Ge", "Ge", "Ge", "Ge", "Ge", "Pt", "Ge", "Pt", "Pt", "Ge", "Ge", "Ge", "Pt", "Pt", "Ge", "Pt", "Ge", "Pt", "Pt", "Pt", "Pt", "Pt", "Zr", "Zr", "Zr", "Zr", "Zr", "Pt", "Pt", "Pt", "Pt", "Pt", "Pt", "Pt", "Pt", "Pt", "Pt", "Pt", "Pt", "Pt", "Pt", "Pt", "Zr", "Zr", "Zr", "Zr", "Zr", "Pt", "Pt", "Pt", "Pt", "Pt", "Pt", "Pt", "Pt", "Pt", "Pt"], "cartesian_positions_angstrom": [[0.943, 8.522, -14.426], [-2.277, 6.113, -14.34], [-0.139, 0.076, -14.484], [-1.804, 8.944, -14.569], [-2.641, 3.266, -14.491], [-4.517, 9.377, -14.289], [0.078, 2.91, -14.062], [-5.066, 6.563, -14.389], [-5.388, 3.733, -14.138], [0.63, 5.755, -14.285], [-5.824, 7.855, -12.349], [-1.472, 1.134, -12.368], [-2.0, 8.21, -12.281], [-2.907, 3.694, -12.12], [-3.615, 11.617, -12.106], [-1.069, 5.433, -11.983], [0.784, 7.09, -11.87], [-3.793, 6.417, -11.697], [-0.028, 9.437, -11.422], [-5.288, 3.991, -11.452], [-4.086, 9.333, -11.336], [0.146, 3.072, -11.266], [-5.904, 6.089, -10.166], [-1.853, 2.043, -10.012], [-2.065, 9.941, -9.988], [2.079, 6.134, -9.949], [-2.227, 6.023, -9.856], [-5.984, 4.032, -8.607], [1.997, 4.049, -8.586], [-2.067, 4.0, -8.51], [2.052, 8.104, -8.51], [-1.944, 8.021, -8.462], [-0.01, 4.025, -7.131], [-7.98, 4.033, -7.126], [-4.051, 3.99, -7.085], [-4.012, 8.037, -7.112], [0.057, 8.03, -7.069], [-0.004, 10.029, -5.656], [-4.021, 6.023, -5.686], [-4.005, 10.046, -5.689], [0.008, 2.022, -5.69], [0.008, 6.012, -5.677], [2.007, 6.02, -4.257], [-2.007, 2.007, -4.257], [-2.007, 6.02, -4.257], [-2.007, 10.033, -4.257], [-6.02, 6.02, -4.257], [2.007, 8.027, -2.838], [-2.007, 4.013, -2.838], [-2.007, 8.027, -2.838], [-6.02, 4.013, -2.838], [-6.02, 8.027, -2.838], [-4.013, 8.027, -1.419], [0.0, 0.0, -1.419], [0.0, 4.013, -1.419], [0.0, 8.027, -1.419], [-4.013, 4.013, -1.419], [-4.013, 10.033, 0.0], [0.0, 2.007, 0.0], [0.0, 6.02, 0.0], [0.0, 10.033, 0.0], [-4.013, 6.02, 0.0], [-2.007, 6.02, 1.419], [-2.007, 10.033, 1.419], [-6.02, 6.02, 1.419], [2.007, 6.02, 1.419], [-2.007, 2.007, 1.419], [-2.007, 8.027, 2.838], [-6.02, 4.013, 2.838], [-6.02, 8.027, 2.838], [2.007, 8.027, 2.838], [-2.007, 4.013, 2.838], [0.0, 4.013, 4.257], [0.0, 8.027, 4.257], [-4.013, 4.013, 4.257], [-4.013, 8.027, 4.257], [0.0, 0.0, 4.257], [-0.025, 6.011, 5.681], [0.026, 10.034, 5.698], [-4.021, 6.02, 5.675], [-4.067, 10.049, 5.647], [0.004, 1.99, 5.713], [-2.058, 10.046, 7.002], [1.975, 6.054, 7.104], [-2.034, 5.944, 7.11], [-5.995, 5.993, 7.14], [-1.982, 1.965, 7.194], [-2.019, 8.033, 8.372], [1.948, 4.053, 8.487], [-5.998, 3.934, 8.546], [-2.029, 3.979, 8.648], [1.954, 7.952, 8.708], [-4.002, 8.083, 9.752], [-0.21, 8.627, 9.91], [0.055, 0.145, 9.991], [-4.061, 3.192, 9.966], [0.027, 4.251, 10.007], [0.465, 6.507, 11.195], [-3.052, 9.734, 11.378], [-0.023, 2.167, 11.332], [-4.102, 7.417, 12.126], [-5.817, 5.688, 12.202], [-1.922, 6.312, 12.105], [-2.391, 2.719, 12.133], [-1.053, 8.649, 12.435], [-4.74, 3.466, 12.439], [1.996, 5.122, 12.457], [-3.661, 11.769, 12.6], [1.883, 8.0, 12.686], [-0.521, 4.319, 12.976], [-3.324, 1.608, 14.465], [2.856, 6.487, 14.594], [-5.944, 4.884, 14.611], [-2.691, 7.289, 14.56], [-2.297, 10.096, 14.462], [-0.51, 1.945, 14.317], [0.04, 6.607, 14.465], [-2.98, 4.515, 14.434], [-5.533, 7.675, 14.605], [-4.669, 3.238, 16.477], [0.912, 2.454, 16.569], [-1.473, 5.665, 16.549], [-3.901, 8.896, 16.53], [1.721, 8.091, 16.553], [-1.9, 2.879, 16.518], [-4.27, 6.049, 16.525], [1.313, 5.268, 16.564], [-1.067, 8.484, 16.49], [-7.524, 3.664, 16.545], [-3.52, 1.672, 18.567], [-5.883, 4.847, 18.554], [-0.29, 4.063, 18.526], [-2.695, 7.294, 18.547], [2.947, 6.49, 18.573], [-3.105, 4.459, 18.563], [-5.478, 7.68, 18.562], [0.125, 6.922, 18.525], [-2.275, 10.103, 18.53], [-0.706, 1.23, 18.552], [-4.713, 3.282, 20.639], [0.92, 2.408, 20.537], [-1.476, 5.698, 20.532], [-3.86, 8.875, 20.576], [1.695, 8.086, 20.608], [-1.91, 2.864, 20.534], [-4.299, 6.052, 20.587], [1.322, 5.276, 20.506], [-1.077, 8.511, 20.59], [-7.476, 3.656, 20.62]]}}], "notes_on_the_results": {"notes": ["at hole barriers under 0.02 eV the Fermi level is inside r²SCAN's own valence band, whose holes may hold the barrier up", "the search could add or remove atoms at the chemical potentials given, as if from a reservoir, and the interface energy includes what that gained; had the two crystals been their only source, with pure elements left over, the same cells would give 1.11 J/m², or less if those elements reacted in turn"]}, "run_times": ["structure search with the learned potential PET-MAD, 3 runs (116 to 149 atoms): 474 to 563 s each on 16 vCPUs (AMD EPYC, Intel Xeon).", "r²SCAN relaxation in our DFT code, 2 runs (116 to 149 atoms): 90 to 381 s each on 16 vCPUs (AMD EPYC).", "r²SCAN single point in our DFT code (116 atoms): 994 s on 16 vCPUs (Intel Xeon).", "r²SCAN single point in our DFT code (149 atoms): 250 s on 60 vCPUs (Intel Xeon)."]}